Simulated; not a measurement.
{"material": "amorphous Sn₇₄In₁₉Si₇ oxide", "family": "amorphous oxide semiconductors", "design": {"base": "Sn", "second": "In", "second_percent": 19, "third": "Si", "third_percent": 7, "fourth": null, "fourth_percent": 0}, "nominal_atomic_percent": {"In": 6.54, "O": 65.58, "Si": 2.41, "Sn": 25.47}, "method": "One cell of this glass, which learned potentials quenched from the melt and DFT then relaxed. One cell's values scatter about the glass's. Springs kept the hot anions from pairing. So fast a quench leaves more disorder than a real glass has, and the composition may really crystallise or unmix. VASP then calculated the cells in r²SCAN+rVV10 at one k-point, without spin. A cell counts as relaxed if no force is over 0.15 eV/Å. A learned potential proposes how the ions follow a strain or a field, and directions in which it slides are pinned. That can leave one cell's modulus a fifth too high. The moduli are Voigt's averages, an upper bound. Neighbours are counted within 1.32 times the cation's usual distance to its three nearest anions, and their means are over the cations. The mean bond length averages each kind of bond's median. The formation energy is from the elements' crystals and molecules, whose runs had their own cutoff and k-meshes, with no correction. The electrons' responses are plain r²SCAN's. ε∞ is from our DFT code, by perturbation theory on a 3×3×3 mesh, with the cells as VASP had relaxed them. The ions' part of κ is VASP's, with Born charges from a finite field at one k-point. The spectrum is VASP's, of independent electrons on a 3×3×3 mesh, with the empty bands raised by HSE06's shift. Tauc's line is fitted where α is 30,000 to 200,000 per cm, and no gap is given where it ends well below the cells' lowest transitions. The index is at 633 nm, from our DFT code's ε∞, with that spectrum's dispersion.", "check_against_measurements": {"summary": "Against measurements on dense films and bulk glasses of oxides and oxynitrides, this method's mean error, and its root-mean-square error in a change, were: density 1% low and 5% (45 cases); Young's modulus 18% low and 21% (29 cases); index 1% high and 3% (34 cases); dielectric constant κ 3% low and 37% (76 cases); Tauc gap 13% low and 23% (31 cases, and 1 with no value). Over amorphous materials of all sorts, they were 1% high and 2% for 50 bond lengths, and 1% high and 13% for 53 coordination numbers. No formation energy or thermal conductivity was compared. Those cases had ε∞ from VASP's finite field at one k-point, so the index and κ with our DFT code's ε∞ haven't been compared with measurements.", "properties": {"density": {"bar": "met", "least_change_taken_as_resolved": "12%"}, "Young's modulus": {"bar": "missed, with an error in a change of 21% (23% among films), against a bar of 11% and 64% for predicting no change", "least_change_taken_as_resolved": "26%"}, "refractive index": {"bar": "missed, with an error in a change of 4.1% among films, against a bar of 3.5% and 19% for predicting no change", "least_change_taken_as_resolved": "7%"}, "dielectric constant κ": {"bar": "missed, with an error in a change of 37% (45% among films), against a bar of 15% and 90% for predicting no change", "least_change_taken_as_resolved": "57%"}, "mean bond length": {"bar": "missed, with an error in a change of 2.7% among films, against a bar of 2% and 22% for predicting no change", "least_change_taken_as_resolved": "4%"}, "mean coordination number": {"bar": "missed, with an error in a change of 13% (15% among films), against a bar of 10% and 69% for predicting no change", "least_change_taken_as_resolved": "17%"}}}, "atoms_in_the_cell": {"In": 6, "O": 63, "Si": 2, "Sn": 25}, "density_g_per_cm3": 6.467, "youngs_modulus_gpa": 113.034, "mean_coordination": 5.667, "mean_bond_length_angstrom": 2.066, "formation_energy_ev_per_atom": -1.814, "static_dielectric_constant": 15.355, "refractive_index": 2.132, "bulk_modulus_gpa": 99.454, "shear_modulus_gpa": 43.124, "electronic_dielectric_constant": 4.291, "hse06_gap_between_levels_at_gamma_ev": 2.257, "failures": [], "structure_from_the_learned_potential": {"cubic_cell_side_angstrom": 10.669, "positions_angstrom": {"In": [[4.442, 2.673, 10.454], [8.233, 5.51, 4.645], [2.152, 1.279, 5.097], [0.715, 2.458, 2.236], [7.815, 2.266, 8.865], [7.162, 2.184, 5.034]], "O": [[8.737, 7.572, 4.945], [7.606, 10.544, 5.534], [2.068, 10.192, 9.298], [7.805, 2.693, 1.196], [1.506, 7.83, 7.221], [5.891, 2.87, 8.908], [1.42, 9.191, 1.807], [5.791, 7.932, 0.062], [9.21, 0.925, 9.568], [0.94, 6.845, 0.146], [9.006, 1.662, 3.969], [3.945, 4.804, 8.225], [9.005, 4.062, 8.643], [8.538, 5.78, 0.046], [3.019, 2.857, 6.181], [6.309, 8.47, 2.546], [6.916, 5.988, 2.149], [8.582, 2.183, 6.769], [5.631, 4.54, 0.254], [10.448, 9.4, 9.955], [0.404, 1.812, 6.143], [5.211, 4.444, 5.937], [4.291, 10.497, 2.278], [10.482, 9.711, 4.882], [3.442, 1.815, 8.687], [3.443, 7.659, 3.543], [5.662, 1.591, 6.358], [0.762, 7.26, 4.699], [8.556, 9.816, 3.05], [6.212, 6.837, 4.636], [1.095, 4.76, 8.163], [7.023, 0.162, 8.462], [9.398, 7.641, 1.828], [9.696, 9.766, 7.25], [6.744, 8.362, 6.785], [10.114, 0.702, 1.423], [9.674, 5.021, 3.168], [3.106, 4.323, 10.633], [4.213, 10.016, 7.752], [3.927, 6.803, 1.187], [6.168, 6.157, 8.705], [0.561, 2.305, 8.806], [4.494, 0.235, 10.28], [1.31, 5.802, 2.422], [4.044, 7.21, 6.54], [10.109, 4.722, 5.757], [8.096, 7.994, 9.602], [1.714, 3.53, 3.783], [1.113, 0.804, 3.375], [6.403, 1.037, 3.337], [5.233, 9.582, 5.01], [2.292, 10.042, 5.735], [2.466, 5.379, 5.449], [7.707, 5.588, 6.723], [0.089, 3.952, 0.765], [5.052, 2.362, 1.697], [9.955, 7.092, 8.017], [7.085, 3.898, 3.914], [7.31, 10.392, 0.671], [2.98, 7.049, 9.157], [1.767, 1.915, 0.423], [4.609, 4.78, 3.028], [3.953, 1.929, 3.976]], "Si": [[3.545, 0.174, 8.948], [4.856, 1.219, 2.85]], "Sn": [[5.472, 9.705, 0.88], [1.399, 3.716, 9.927], [5.908, 6.455, 6.681], [8.131, 0.943, 2.126], [4.515, 5.937, 10.006], [5.98, 10.263, 6.86], [1.051, 8.041, 9.189], [0.477, 0.661, 10.141], [8.322, 6.028, 8.669], [0.738, 5.294, 4.317], [5.155, 6.73, 2.892], [4.626, 3.039, 7.361], [2.559, 6.009, 7.372], [8.615, 9.756, 8.981], [10.151, 5.804, 1.335], [10.351, 3.393, 7.231], [9.539, 0.591, 5.733], [7.643, 7.513, 0.886], [2.17, 7.42, 1.828], [3.471, 8.653, 5.286], [3.669, 3.954, 4.577], [10.592, 9.853, 2.88], [6.472, 3.977, 1.975], [7.203, 8.811, 4.468], [10.331, 8.062, 6.155]]}}, "structure_relaxed_by_dft": {"cubic_cell_side_angstrom": 10.662, "positions_angstrom": {"In": [[4.436, 2.661, 10.451], [8.226, 5.518, 4.632], [2.157, 1.295, 5.098], [0.726, 2.46, 2.232], [7.814, 2.272, 8.887], [7.161, 2.19, 5.036]], "O": [[8.711, 7.583, 4.947], [7.611, 10.532, 5.534], [2.061, 10.176, 9.283], [7.797, 2.694, 1.183], [1.503, 7.841, 7.202], [5.884, 2.861, 8.909], [1.421, 9.185, 1.792], [5.787, 7.931, 0.045], [9.206, 0.926, 9.579], [0.933, 6.832, 0.141], [9.011, 1.66, 3.965], [3.927, 4.792, 8.224], [9.0, 4.061, 8.638], [8.519, 5.751, 0.048], [3.011, 2.871, 6.187], [6.3, 8.474, 2.536], [6.9, 5.989, 2.154], [8.573, 2.18, 6.775], [5.623, 4.538, 0.255], [10.437, 9.386, 9.95], [0.408, 1.814, 6.137], [5.216, 4.446, 5.937], [4.29, 10.492, 2.276], [10.476, 9.706, 4.886], [3.432, 1.811, 8.673], [3.429, 7.669, 3.554], [5.661, 1.589, 6.359], [0.722, 7.244, 4.681], [8.564, 9.806, 3.027], [6.204, 6.853, 4.636], [1.093, 4.757, 8.156], [7.017, 0.172, 8.46], [9.387, 7.618, 1.826], [9.674, 9.76, 7.258], [6.738, 8.358, 6.834], [10.125, 0.71, 1.419], [9.659, 5.0, 3.155], [3.104, 4.319, 10.643], [4.213, 9.997, 7.741], [3.925, 6.818, 1.182], [6.158, 6.133, 8.7], [0.565, 2.286, 8.79], [4.482, 0.232, 10.27], [1.308, 5.794, 2.425], [4.042, 7.194, 6.533], [10.102, 4.708, 5.75], [8.101, 7.976, 9.602], [1.714, 3.524, 3.779], [1.144, 0.802, 3.368], [6.413, 1.028, 3.337], [5.242, 9.574, 5.008], [2.291, 10.052, 5.735], [2.46, 5.388, 5.436], [7.715, 5.594, 6.714], [0.097, 3.942, 0.751], [5.058, 2.363, 1.701], [9.959, 7.071, 8.01], [7.077, 3.899, 3.908], [7.303, 10.4, 0.656], [2.972, 7.05, 9.149], [1.783, 1.902, 0.422], [4.596, 4.788, 3.033], [3.967, 1.932, 3.986]], "Si": [[3.535, 0.17, 8.931], [4.862, 1.217, 2.855]], "Sn": [[5.469, 9.701, 0.875], [1.412, 3.701, 9.909], [5.915, 6.466, 6.681], [8.141, 0.947, 2.113], [4.504, 5.931, 9.999], [5.987, 10.252, 6.861], [1.039, 8.028, 9.176], [0.48, 0.653, 10.132], [8.315, 6.019, 8.662], [0.731, 5.278, 4.31], [5.138, 6.737, 2.901], [4.629, 3.04, 7.356], [2.55, 6.004, 7.361], [8.595, 9.754, 8.993], [10.144, 5.789, 1.327], [10.341, 3.388, 7.228], [9.538, 0.592, 5.741], [7.635, 7.489, 0.882], [2.166, 7.412, 1.831], [3.476, 8.66, 5.308], [3.665, 3.96, 4.58], [10.606, 9.866, 2.888], [6.467, 3.98, 1.97], [7.205, 8.828, 4.432], [10.312, 8.06, 6.151]]}}, "run_times": ["r²SCAN response to a field in our DFT code, 4 runs (96 to 104 atoms): 26 to 34 s each on one H100."]}